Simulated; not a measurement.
{"film": "borosilicate glass with four B to 15 Si", "guest": "Ca", "method": "Plane-wave PAW DFT in our DFT code, at Γ, in fixed periodic cells with one added atom of the guest. Many starts were proposed by a learned potential, and r²SCAN found every structure here, with a cutoff of 330 eV, coarse grids and a held total spin. Energies are single points at those structures, with a free spin and the program's search for lower electronic states, in r²SCAN, r²SCAN+rVV10 and PBEsol at 570 eV, and in HSE06 and DD-PBE0 at 510 eV. (The cutoffs are smooth, and the program's warnings quote their upper ends, 10% higher.) Another method may prefer another site, spin or path than r²SCAN's. DD-PBE0 is PBE0 with 1/ε∞ of exact exchange, here 0.47. A full shell with a wide gap was tested for a magnetic state only in r²SCAN. There is no spin–orbit coupling, and no thermal or zero-point term. A cell's highest filled and lowest empty Kohn–Sham levels are given where they lie at the guest, shifted for its images, which can put them outside the gap.", "cells": "The film is modelled by 5 periodic cells, with no surface, which were chosen from 12 for a low energy and a wide gap. Each was built from chosen groups, with no dangling bond, by Wooten, Winer and Weaire's bond switching on our own rough springs, at a chosen 2.12 g/cm³, so its chemistry is assumed, and a deposited film has more defects. The learned potential PET-MAD-S 1.6 then relaxed each, with or without a brief anneal, and kept whichever of 40 or more local disturbances lowered it, and r²SCAN+rVV10 relaxed it to zero stress. This record uses 2 of them.", "check_against_measurements": "We found no measured energy of solution or charge level to check these against. Ten ions' bonds in silica, two silicate glasses and As₂Se₃ were a mean of 3.7% from those in X-ray absorption, and mostly too long, which missed our mark of 3%. The measured ions have compensating charges nearby, which these lack, and six are in a glass of another composition.", "known_errors": "Cells scatter by a median 0.14 eV, and in 10 trials another seed's first search moved the stablest energy by a mean of 0.15 eV (each about 6% of a typical one), and at worst by 0.65 eV. In cells four times as large, 9 energies at charge +1 moved by a mean of 0.02 eV (about 1%), 16 at +2 by 0.10 eV (2%), and 10 at higher charges by 0.25 eV (5%), and at worst by 0.53 eV. About a tenth of charged sites have a potential that is centred away from the guest, and can be further off. VASP's r²SCAN, at the same structures, differed from 21 energies of solution by a mean of 0.04 eV (1.5%). A search twice as hard found a site over 0.1 eV lower for 16 of 81 charges, and ended that much higher for 3. Real films have rarer and deeper sites, and other defects, than a few small cells do, and their density may differ.", "film_alone": {"atoms_in_a_cell": {"Si": 30, "B": 8, "O": 72}, "density_g_per_cm3": 2.11, "r²SCAN_permittivity_at_Γ_as_a_median_of_three_cells": {"static": 3.62, "optical": 2.11}, "gap_at_Γ_eV": {"r²SCAN": 6.36, "r²SCAN+rVV10": 6.22, "PBEsol": 5.68, "HSE06": 7.48, "DD-PBE0": 10.54}}, "definitions": "An energy of solution is that of moving one atom from its own crystal (fcc Ca, relaxed in each semilocal method on a dense mesh), or from the vacuum, to the lowest site found in a cell. Any electrons go to or from the middle of that method's gap. A real contact sets another Fermi level, and each eV higher adds the charge × 1 eV, so a negative energy needn't mean that the metal dissolves. A charge is the whole cell's, and needn't be the guest's oxidation state. Its images are corrected by Kumagai and Oba's scheme. Charges from 0 to +2 were tried. A learned potential relaxed over 100 starts in a cell, in its voids and its bonds, and at each charge r²SCAN relaxed the lowest few and some others. The guest replaces no atom, so a slow reaction with the film could end lower. A charge has values only if r²SCAN leaves no loose electron, hole or spin in the film in at least half of the cells, though the film's own bonds may take up or give a pair of electrons. A level under 0 or over the gap lies in a band. Two of the film's atoms count as bonded up to 0.33 Å over their covalent radii's sum, unless both are Si, Ge, B or P and they share two or more N, O or C neighbours. A bond is listed as broken or made only if their distance also changes by over 0.5 Å, and a metal's contacts with metals, Si or Ge aren't listed.", "stablest_charge_at_mid-gap": {"r²SCAN": "+2", "r²SCAN+rVV10": "+2", "PBEsol": "+2", "HSE06": "+2", "DD-PBE0": "+2"}, "its_mean_energy_of_solution_eV": {"from_its_crystal": {"r²SCAN": -1.62, "r²SCAN+rVV10": -1.86, "PBEsol": -1.43}, "from_the_free_atom": {"r²SCAN": -3.72, "r²SCAN+rVV10": -4.09, "PBEsol": -3.54, "HSE06": -3.82, "DD-PBE0": -4.58}}, "mean_charge_levels_over_the_valence_edge_eV": {"r²SCAN": {"+2/0": 3.55}, "r²SCAN+rVV10": {"+2/0": 3.53}, "PBEsol": {"+2/0": 3.07}, "HSE06": {"+2/0": 4.45}, "DD-PBE0": {"+2/0": 6.45}}, "methods_agree_on": {"the_stablest_charge": true, "the_sign_from_its_crystal": true, "the_sign_from_the_free_atom": true}, "by_charge": {"0": {"mean_from_its_crystal_eV": {"r²SCAN": -0.88, "r²SCAN+rVV10": -1.02, "PBEsol": -0.97}, "mean_from_the_free_atom_eV": {"r²SCAN": -2.98, "r²SCAN+rVV10": -3.25, "PBEsol": -3.07, "HSE06": -2.4, "DD-PBE0": -2.23}, "r²SCAN_lowest_sites": {"cell 1": {"from_its_crystal_eV": -0.62, "the_same_in_VASP_6.6.1_eV": -0.64, "film's_bonds_changed": {"broken": {"Si–O": 1}, "made": {"Si–B": 1}}, "neighbours_Å": "O 2.12, O 2.40, O 2.53, O 2.57, O 2.62, O 2.65, O 2.98", "guest's_Bader_charge_e": 1.65, "cell's_moment_μB": 0, "atoms_within_3.6_Å_of_the_guest_xyz": "O 1.01 -1.00 -1.57; O 1.79 0.77 1.41; O 0.63 2.45 0.08; O -1.70 1.10 -1.58; O -2.18 1.15 0.90; O 1.17 -2.30 0.62; O -1.24 -2.28 1.47; Si 1.69 -2.28 -0.97; Si -2.38 2.08 -0.43; Si 2.24 2.22 0.66; O 0.25 0.14 3.38; Si 0.16 -3.13 1.56; Si 1.81 0.45 3.02; B -0.16 3.56 0.00; O 2.98 1.83 -0.73"}, "cell 2": {"from_its_crystal_eV": -1.14, "film's_bonds_changed": {"broken": {"Si–O": 1, "B–O": 1}, "made": {"Si–B": 1, "B–O": 1}}, "neighbours_Å": "O 2.08, O 2.32, O 2.49, O 2.55, O 2.60, O 2.63", "guest's_Bader_charge_e": 1.66, "cell's_moment_μB": 0, "atoms_within_3.6_Å_of_the_guest_xyz": "O -2.01 -0.02 -0.51; O 1.31 -1.20 1.49; O 1.83 1.69 -0.04; O -0.76 -0.69 2.33; O 0.91 1.02 2.21; O 0.20 -2.60 -0.30; B 0.65 -0.39 2.58; Si 1.05 -2.74 1.09; Si 2.11 1.88 1.60; B -1.92 -0.11 2.72; B -3.16 0.41 -0.98; O 1.41 1.94 -2.59"}}}, "+1": {"mean_from_its_crystal_eV": {"r²SCAN": -0.64, "r²SCAN+rVV10": -0.85, "PBEsol": -0.51}, "mean_from_the_free_atom_eV": {"r²SCAN": -2.75, "r²SCAN+rVV10": -3.09, "PBEsol": -2.61, "HSE06": -2.37, "DD-PBE0": -2.64}, "r²SCAN_lowest_sites": {"cell 1": {"from_its_crystal_eV": -0.57, "the_same_in_VASP_6.6.1_eV": -0.57, "charge_correction_in_that_eV": 0.5, "film's_bonds_changed": "none", "neighbours_Å": "O 2.35, O 2.51, O 2.52, O 2.66, O 2.67, O 2.70, O 2.71", "guest's_Bader_charge_e": 1.55, "cell's_moment_μB": 1.0, "guest's_Hirshfeld_moment_μB": 0.27, "atoms_within_3.6_Å_of_the_guest_xyz": "O 1.22 1.66 -1.13; O 0.17 -1.93 -1.60; O 0.06 -2.44 0.61; B 2.30 1.11 -0.27; O -0.91 0.15 -2.49; O -2.27 -0.23 1.39; O 2.02 1.40 1.11; O -1.46 2.09 0.93; B 0.52 -2.84 -0.63; Si -0.74 -1.43 -2.87; Si -2.87 1.28 1.09; Si 0.53 3.08 -1.52"}, "cell 2": {"from_its_crystal_eV": -0.72, "charge_correction_in_that_eV": 0.56, "film's_bonds_changed": "none", "neighbours_Å": "O 2.29, O 2.32, O 2.56, O 2.58, O 2.64", "guest's_Bader_charge_e": 1.71, "cell's_moment_μB": 1.0, "guest's_Hirshfeld_moment_μB": 0.01, "atoms_within_3.6_Å_of_the_guest_xyz": "O -1.83 0.40 1.31; O 0.55 -0.86 2.08; O 0.05 -2.54 0.36; O 1.70 1.79 0.76; O -2.45 0.38 -0.90; B -2.84 0.62 0.41; O 1.35 2.02 -1.80; Si 0.77 -2.46 1.84; B 0.38 -0.05 3.30; O 0.84 -1.44 -2.89; B -1.97 0.38 2.81; Si 2.00 2.79 -0.52; O 0.84 1.27 3.13"}}}, "+2": {"mean_from_its_crystal_eV": {"r²SCAN": -1.62, "r²SCAN+rVV10": -1.86, "PBEsol": -1.43}, "mean_from_the_free_atom_eV": {"r²SCAN": -3.72, "r²SCAN+rVV10": -4.09, "PBEsol": -3.54, "HSE06": -3.82, "DD-PBE0": -4.58}, "r²SCAN_lowest_sites": {"cell 1": {"from_its_crystal_eV": -1.34, "the_same_in_VASP_6.6.1_eV": -1.32, "charge_correction_in_that_eV": 1.86, "film's_bonds_changed": "none", "neighbours_Å": "O 2.42, O 2.47, O 2.54, O 2.55, O 2.65, O 2.65", "guest's_Bader_charge_e": 1.73, "cell's_moment_μB": 0, "lowest_empty_level": {"over_the_film's_valence_edge_eV": 4.0, "share_on_the_guest": 0.44}, "atoms_within_3.6_Å_of_the_guest_xyz": "O -1.15 -1.87 -1.01; O -2.17 -0.75 0.91; O 0.31 2.09 -1.41; O -1.82 1.64 0.73; O 1.17 -2.06 1.19; O 1.59 -0.01 -2.12; Si -2.09 -2.27 0.31; Si 1.76 1.63 -2.06; Si -3.10 0.60 0.77"}, "cell 2": {"from_its_crystal_eV": -1.9, "charge_correction_in_that_eV": 1.85, "film's_bonds_changed": "none", "neighbours_Å": "O 2.38, O 2.44, O 2.55, O 2.58, O 2.64, O 2.99", "guest's_Bader_charge_e": 1.74, "cell's_moment_μB": 0, "atoms_within_3.6_Å_of_the_guest_xyz": "O -1.94 0.50 1.28; O 0.43 -0.84 2.25; O 0.15 -2.50 0.46; O -2.36 0.41 -0.98; O 1.75 1.79 0.85; B -2.86 0.66 0.27; O 1.38 2.02 -1.73; Si 0.77 -2.44 1.98; O 0.94 -1.34 -2.82; O -0.61 -2.83 -1.93; Si 2.04 2.80 -0.44; B 0.92 -0.16 3.38; B -2.32 0.56 2.66"}}}}, "doubts": ["Some of these results are doubtful; see the notes after them."], "notes_on_the_results": {"doubts": ["At charge +1 in cell 2, in r²SCAN, r²SCAN+rVV10, PBEsol and HSE06, an electron lies in the film, away from the guest.", "At charge +1 in cell 2, in DD-PBE0, much of the spin lies in the film, away from the guest."]}, "run_times": ["relaxations with a learned potential, and not DFT, 12 runs (111 atoms): 5 to 36 s each on one shared H100.", "relaxations at each charge, in r²SCAN at the searches' cutoff, in our DFT code, 2 runs (111 atoms): 927 to 4,218 s each on 8 vCPUs (AMD EPYC, Intel Xeon).", "single points in r²SCAN, then r²SCAN+rVV10, then PBEsol, with the search for lower states, in our DFT code, 8 runs (110 to 111 atoms): 58 to 361 s each on 8 vCPUs (AMD EPYC, AMD EPYC 9755, Intel Xeon).", "single points in HSE06, then DD-PBE0, with the search for lower states, in our DFT code, 2 runs (110 atoms): 16 to 19 s each on one H200.", "single points in HSE06, then DD-PBE0, with the search for lower states, in our DFT code, 6 runs (111 atoms): 15 to 27 s each on one H100.", "relaxations of the film with the guest taken out, in r²SCAN at the searches' cutoff, in our DFT code, 2 runs (110 atoms): 355 to 1,061 s each on 4 vCPUs (AMD EPYC 9755, Intel Xeon).", "single points in r²SCAN, with the search for lower states, in our DFT code (110 atoms): 127 s on 8 vCPUs (Intel Xeon).", "the free atom in r²SCAN, in our DFT code (1 atoms): 54 s on 8 vCPUs (AMD EPYC).", "the free atom in r²SCAN+rVV10, in our DFT code (1 atoms): 56 s on 8 vCPUs (AMD EPYC).", "the free atom in PBEsol, in our DFT code (1 atoms): 7 s on 8 vCPUs (AMD EPYC).", "the free atom in HSE06, in our DFT code (1 atoms): 33 s on 8 vCPUs (AMD EPYC).", "the free atom in DD-PBE0, in our DFT code (1 atoms): 41 s on 8 vCPUs (AMD EPYC).", "the guest's own crystal, relaxed in r²SCAN, in our DFT code (1 atoms): 35 s on 8 vCPUs (AMD EPYC).", "the guest's own crystal, relaxed in r²SCAN+rVV10, in our DFT code (1 atoms): 47 s on 8 vCPUs (AMD EPYC).", "the guest's own crystal, relaxed in PBEsol, in our DFT code (1 atoms): 14 s on 8 vCPUs (AMD EPYC)."]}